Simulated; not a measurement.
{"formula": "C8H13I2NO", "space_group": "P2_1", "property": "refractive index and optical absorption", "method": {"name": "r²SCAN+rVV10 by independent particles, moved to HSE06's gap, without excitons, local fields, phonons or spin–orbit coupling", "program": "dft", "known_error": "In our tests on three crystals of molecules or rare-gas atoms the refractive index was 6 to 9% too high, partly because their relaxed cells are denser than the measured ones."}, "notes": ["Local fields, which are strong in a molecule or a molecular ion, would lower the index most along its bonds, and can halve the birefringence, though they hardly changed a carbonate's. If p, d or f levels of I form a band edge, spin–orbit coupling mixes them, which can brighten a weak or forbidden transition, though not one that parity forbids, and can shrink the spread between polarisations.", "The onsets rest on HSE06's gap, which is too narrow in such crystals, and leave out excitons, which lower a real edge and so take back much of that error, or reverse it. In our two tests, that gap lay 0.3 and 0.4 eV above the measured edge of absorption.", "The remaining notes are on the crystal's structure and ground state.", "In a crystal of molecules, the gap in r²SCAN+rVV10 was typically 35 to 45% narrower than by G₀W₀ in our tests.", "With spin–orbit coupling a gap in r²SCAN+rVV10 is usually too narrow, so it needn't be nearer the real one than the gap without."], "caution": "Some of these results are doubtful; see the notes after them.", "structure": {"cell": {"a": 8.616, "b": 7.344, "c": 9.227, "beta": 96.38}, "sites": [["C", "2a", 0.0153, 0, 0.1941], ["C", "2a", 0.1449, 0.0124, 0.3183], ["C", "2a", 0.1436, 0.5024, 0.7517], ["C", "2a", 0.2854, 0.5116, 0.8552], ["C", "2a", 0.2896, 0.5112, 0.0001], ["C", "2a", 0.3102, 0.0147, 0.275], ["C", "2a", 0.3118, 0.7936, 0.4633], ["C", "2a", 0.4077, 0.9509, 0.414], ["H", "2a", 0.0251, 0.115, 0.1204], ["H", "2a", 0.0264, 0.8766, 0.1293], ["H", "2a", 0.0805, 0.7426, 0.3726], ["H", "2a", 0.0934, 0.8874, 0.5126], ["H", "2a", 0.1264, 0.1317, 0.3853], ["H", "2a", 0.1879, 0.5047, 0.06], ["H", "2a", 0.3205, 0.9193, 0.1853], ["H", "2a", 0.3276, 0.7666, 0.5799], ["H", "2a", 0.3309, 0.6682, 0.4046], ["H", "2a", 0.3411, 0.1502, 0.2389], ["H", "2a", 0.3925, 0.5172, 0.8038], ["H", "2a", 0.4151, 0.0592, 0.4959], ["H", "2a", 0.4737, 0.409, 0.6011], ["O", "2a", 0.1562, 0.4954, 0.6207], ["N", "2a", 0.1452, 0.8501, 0.4209], ["I", "2a", 0.0712, 0.9958, 0.7639], ["I", "2a", 0.4945, 0.0193, 0.872]], "relaxed_in": "r²SCAN+rVV10", "starting_structure": "a measured one from the Crystallography Open Database"}, "values": {"refractive_index_at_long_wavelengths": 1.77, "electronic_permittivity": 3.15, "refractive_index_at_589_nm": 1.82, "refractive_index_at_589_nm_by_polarisation": {"along b": 1.67, "at 35° from a": 1.77, "at 41° from c": 2.01}, "birefringence_at_long_wavelengths": 0.278, "birefringence_at_589_nm": 0.337, "abbe_number": 19, "onset_of_direct_absorption_at_1_per_μm_eV": 3.54, "onset_above_band_gap_eV": 0.01, "onset_of_direct_absorption_at_10_per_μm_eV": 4.23, "direct_absorption_at_589_nm_per_μm": 0, "efficiency_of_an_ideal_solar_cell_0.5_μm_thick_by_direct_absorption_percent": 1.1}, "ground_state": {"method": "r²SCAN+rVV10", "program": "dft", "energy_above_hull_meV_per_atom": 169, "magnetic_order": "none"}, "notes_on_the_results": {"notes": ["Every transition is moved up by 0.81 eV, which makes the least direct gap 3.53 eV, as in HSE06. That is also its band gap.", "The transition across r²SCAN+rVV10's least direct gap, at Γ, is weak: its Kane energy 2|p|²/m is 0.16 eV, as a mean over polarisations. That is summed over the 2 transitions within about 0.03 eV of the lowest. The first transition at that point whose mean Kane energy is 1 eV or more lies 0.91 eV higher.", "Some polarisation reaches 1 per μm at 3.53 eV, and at 3.68 eV all of them do, a spread of 0.14 eV. The first polarisation lies at 26° from a and the last at 36° from c, 73° apart.", "Up to 11 eV, the mean ε₂, smoothed by 0.1 eV, has 6 peaks, of which the lowest in energy and the most prominent are 0.73 at 3.9 eV, 3.3 at 4.5 eV, 2.3 at 5.2 eV and 4.2 at 8.9 eV.", "Spin–orbit coupling, which is left out, narrows the least direct gap by 0.27 eV, and may move the onsets by as much."]}, "run_times": {"this_property": ["HSE06 single point with band energies (50 atoms, 3×3×3 k-mesh, bands at 9 k-points): 53 s on 32 vCPUs (Intel Xeon).", "r²SCAN+rVV10 single point with independent-particle optics (50 atoms, 36 k-points, 18-point k-mesh for the optics, 223 bands, k·p interpolation between the k-points): 71 s on 16 vCPUs (Intel Xeon).", "r²SCAN+rVV10 single point with independent-particle optics (50 atoms, 36 k-points, 1 k-point for the optics, 74 empty bands): 63 s on 16 vCPUs (Intel Xeon).", "Together these used 64 vCPU-minutes."]}}